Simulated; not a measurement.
{"formula": "Ta32N3", "space_group": "P2/m", "property": "relaxed structure and formation energy", "method": {"name": "r²SCAN", "program": "dft", "known_error": "On alloys and other crystals with few anions or none in our tests, it missed measured formation enthalpies by 0.05 eV per atom and volumes by 1.5% on average. Its competing phases and elements may have used any of our builds. Put on one zero, their energies agreed within 0.13 meV per atom in nine of ten, but about one magnetic run in fifty ended in another state."}, "notes": ["A learned potential took the relaxation's first steps, and DFT finished it. No distortion of lower symmetry was looked for, except any that an order of spins or orbitals brings, so the crystal may be unstable against one.", "The values with spin–orbit coupling rest on a further run, with no atom moved. All the others leave it out.", "The hull is built from a list of measured and predicted phases of these elements, in the same method. Most of those were relaxed by a learned potential and then loosely by DFT, which in a few left the potential's cell as it was.", "In our tests the cohesive energies of 22 transition metals missed by 0.4 eV per atom on average, and a compound carries its elements' errors in proportion.", "The states at the Fermi level are averaged over about 0.1 eV.", "A label such as Ta1 counts that element's sites, in the structure's order.", "The formation energy is relative to bcc Ta and N₂ molecules.", "Our list of phases has no other structure of this formula, so none was compared."], "values": {"formation_energy_eV_per_atom": -0.257, "energy_above_hull_meV_per_atom": 17, "cohesive_energy_eV_per_atom": 7.94, "band_gap_eV": 0.0, "states_at_fermi_level_per_eV_per_atom": 0.86, "unenhanced_sommerfeld_coefficient_mJ_per_K2_per_mol_of_atoms": 2.04, "density_g_per_cm3": 16.31, "volume_Å3_per_atom": 16.96, "magnetic_order": "none", "formation_energy_with_spin_orbit_eV_per_atom": -0.26, "band_gap_with_spin_orbit_eV": 0.0, "states_at_fermi_level_with_spin_orbit_per_eV_per_atom": 0.89, "dimensions_of_bonding": 3, "is_polar": false, "nearest_neighbours_Å": {"Ta–N": 2.05, "Ta–Ta": 2.77}, "neighbours": {"Ta1, Ta5, Ta6, Ta10, Ta11, Ta12, Ta15 and Ta16": "14 Ta at 2.77 to 3.53 Å", "Ta2 and Ta3": "14 Ta (8 at 2.80 to 2.89 and 6 at 3.25 to 3.53 Å)", "Ta4, Ta13 and Ta14": "1 N at 2.05 to 2.06 Å and 13 Ta at 2.77 to 3.34 Å", "Ta7, Ta8 and Ta9": "2 N at 2.25 Å (92 to 93° apart) and 14 Ta at 2.93 to 3.53 Å", "N1 and N2": "6 Ta at 2.05 to 2.25 Å [NTa₆ octahedron]"}, "lowest_mixture_of_other_formulas": [{"formula": "Ta8N", "space_group": "I4/mmm", "share_of_atoms": 0.771, "formation_energy_eV_per_atom": -0.352, "structure_is_from": "our own calculations"}, {"formula": "Ta", "space_group": "P-42_1m", "share_of_atoms": 0.229, "formation_energy_eV_per_atom": -0.01, "lies_below_the_elements_reference": true, "structure_is_from": "the Materials Project"}], "energy_above_that_mixture_meV_per_atom": 17}, "structure": {"cell": {"a": 9.562, "b": 3.248, "c": 19.118, "beta": 90.67}, "sites": [["Ta", "2m", 0.109, 0, 0.813], ["Ta", "2m", 0.1175, 0, 0.3164], ["Ta", "2m", 0.1286, 0, 0.565], ["Ta", "2m", 0.1537, 0, 0.0763], ["Ta", "2m", 0.3684, 0, 0.9427], ["Ta", "2m", 0.3728, 0, 0.4442], ["Ta", "2m", 0.3789, 0, 0.6911], ["Ta", "2m", 0.3899, 0, 0.1931], ["Ta", "2n", 0.1122, 0.5, 0.942], ["Ta", "2n", 0.1203, 0.5, 0.4411], ["Ta", "2n", 0.1238, 0.5, 0.6877], ["Ta", "2n", 0.1336, 0.5, 0.1939], ["Ta", "2n", 0.3428, 0.5, 0.8248], ["Ta", "2n", 0.3558, 0.5, 0.3262], ["Ta", "2n", 0.375, 0.5, 0.5638], ["Ta", "2n", 0.3881, 0.5, 0.065], ["N", "1a", 0, 0, 0], ["N", "2n", 0.4938, 0.5, 0.7494]], "relaxed_in": "r²SCAN", "before_relaxation": {"source": "a guess, made by putting other elements into another crystal's structure, and relaxing or resizing it with learned potentials", "space_group": "P2/m", "cell": {"a": 9.629, "b": 3.212, "c": 19.223, "beta": 90.73}, "sites": [["Ta", "2m", 0.1067, 0, 0.8136], ["Ta", "2m", 0.1185, 0, 0.3176], ["Ta", "2m", 0.128, 0, 0.5645], ["Ta", "2m", 0.154, 0, 0.0762], ["Ta", "2m", 0.3652, 0, 0.9433], ["Ta", "2m", 0.3728, 0, 0.444], ["Ta", "2m", 0.378, 0, 0.6918], ["Ta", "2m", 0.3921, 0, 0.1932], ["Ta", "2n", 0.1108, 0.5, 0.9423], ["Ta", "2n", 0.1222, 0.5, 0.4413], ["Ta", "2n", 0.1252, 0.5, 0.6884], ["Ta", "2n", 0.1371, 0.5, 0.1946], ["Ta", "2n", 0.3421, 0.5, 0.8249], ["Ta", "2n", 0.3568, 0.5, 0.3256], ["Ta", "2n", 0.3758, 0.5, 0.5651], ["Ta", "2n", 0.3901, 0.5, 0.0661], ["N", "1a", 0, 0, 0], ["N", "2n", 0.4924, 0.5, 0.7495]]}}, "notes_on_the_results": {"notes": ["The relaxed crystal is itself among the listed phases, one built by analogy with a form of V₃₂N₃.", "No lower state came from starting with parallel or opposed spins."]}, "run_times": {"relaxation_and_ground_state": ["The learned potential PET-MAD, first guess at the structure, which DFT may not use (35 atoms): 9 s on 4 vCPUs (Intel Xeon).", "r²SCAN single point, 29 runs: from 10 s (35 atoms, 72 k-points, light settings) to 85 s (70 atoms, 33 k-points, spin-polarised, light settings) on 16 vCPUs, summing to 16 min.", "r²SCAN relaxation (35 atoms, 64 k-points, 5 steps): 27 s on 16 vCPUs (AMD EPYC).", "r²SCAN single point with band energies (35 atoms, 72 k-points, bands at 129 k-points): 67 s on 16 vCPUs (AMD EPYC).", "r²SCAN single point with density of states (35 atoms, 36 k-points, 288-point k-mesh for the density of states): 41 s on 16 vCPUs (AMD EPYC).", "r²SCAN+SOC single point with density of states (35 atoms, 36 k-points, 288-point k-mesh for the density of states): 2.4 min on 16 vCPUs (AMD EPYC).", "Together these used 5.4 vCPU-hours."]}}